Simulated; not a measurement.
{"formula": "Sr2AgAuBi2", "space_group": "P-6m2", "property": "orbital make-up of the electronic states", "method": {"name": "r²SCAN+rVV10, with Löwdin's projections of the states", "program": "our DFT code", "known_error": "In our tests on 61 crystals, our DFT code and VASP agreed within 0.05 eV on a centre and 1 point on a share nine times in ten, but another choice of orbitals often changes a share by 10 to 60% of itself, and typically moves a centre by 0.1 eV, or by 0.3 for an early metal's d and 0.7 for a metal's p."}, "notes": ["Our DFT code projects the states on free atoms' orbitals, made orthogonal by Löwdin's method, and our own script averages over energy, so counts and shares are approximate.", "A shell's centre is the mean energy of the middle 80% of its filled states, over all its element's atoms, and its marks are the means around their 10% and 90% points. Its count includes its share of the bonds, so a formally empty shell has one too.", "Energies are from the Fermi level, and states are counted down to −12 eV, or −17 for Bi 6s and Bi 6p. A shell may have gaps between its marks, so its centre is a mean and needn't be a level. Weight in a distant band can pull a mark far out, and the centre too.", "Densities of states are of both spins, and are converged to about 5%, except beside narrow peaks and in dips. Those at the Fermi level are averaged over about 0.1 eV, so beside a steep edge they take in its tail.", "The rest of the states lies in shells that aren't named, such as most elements' outer s, or in no orbital, as between the atoms. Most metals' empty p shells aren't projected on, so their neighbours' counts and shares take in part of that weight.", "The empty d shell of Sr is projected on for the shares, and not for the counts.", "The d shell of Sr is wide enough to take in part of the neighbours' states, so its weight at the Fermi level can be too high.", "These states are calculated without spin–orbit coupling, which would split Au 5d and Bi 6p."], "structure": {"cell": {"a": 4.852, "c": 8.656}, "sites": [["Sr", "2g", 0, 0, 0.2511], ["Ag", "1c", "1/3", "2/3", 0], ["Au", "1f", "2/3", "1/3", 0.5], ["Bi", "1d", "1/3", "2/3", 0.5], ["Bi", "1e", "2/3", "1/3", 0]], "relaxed_in": "r²SCAN+rVV10", "starting_structure": "a calculated one from the Open Quantum Materials Database"}, "values": {"filled_shells": {"Ag 4d": {"electrons_per_atom": 9.9, "centre_eV": -5.38, "lower_mark_eV": -5.8, "upper_mark_eV": -4.6}, "Au 5d": {"electrons_per_atom": 9.8, "centre_eV": -5.04, "lower_mark_eV": -5.9, "upper_mark_eV": -4.1}, "Bi 6s": {"electrons_per_atom": 1.8, "centre_eV": -11.52, "lower_mark_eV": -11.9, "upper_mark_eV": -7.9}, "Bi 6p": {"electrons_per_atom": 4.5, "centre_eV": -2.7, "lower_mark_eV": -5.8, "upper_mark_eV": -1.2}}, "states_at_the_fermi_level_per_eV_per_atom": 0.037, "mean_states_per_eV_per_atom_in_ranges_from_the_fermi_level": {"−1.5 to 0 eV": 0.32, "−0.3 to 0 eV": 0.028, "0 to 0.3 eV": 0.057, "0 to 1.5 eV": 0.46}, "shares_at_the_fermi_level_percent": {"Bi 6p": 49, "Sr 4d": 15, "Au 5d": 7, "Bi 6s": 5, "Ag 4d": 3, "the rest": 21}, "states_at_the_fermi_level_per_eV_per_atom_of_its_element": {"Sr 4d": 0.017, "Ag 4d": 0.006, "Au 5d": 0.016, "Bi 6s": 0.006, "Bi 6p": 0.054}}, "ground_state": {"method": "r²SCAN+rVV10", "program": "our DFT code", "energy_above_hull_meV_per_atom": 1, "magnetic_order": "none"}, "notes_on_the_results": {"notes": ["Within 1.5 eV of the Fermi level the density of states, per eV and atom and averaged over about 0.1 eV, is highest (1.18) at −1.30 eV. It stays above half of that from −1.63 to −1.18 eV, which reaches beyond those 1.5 eV. Within 1.5 eV of the Fermi level it is lowest (0.026) at −0.15 eV."]}, "run_times": {"this_property": ["Our DFT code, r²SCAN+rVV10 single point with density of states, 2 runs (6 atoms, 324 k-points, 2,048-point k-mesh for the density of states): 17 to 24 s each on 16 vCPUs (AMD EPYC).", "Of these, the runs added for the analysis of the shells (methods run: r²SCAN+rVV10) used 4.5 vCPU-minutes.", "Of these, the runs added for the analysis of the Fermi level (methods run: r²SCAN+rVV10) used 6.4 vCPU-minutes.", "A calculation may also rest on runs that weren't added for it."]}}